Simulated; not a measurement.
{"title": "HF breaking the Si–N back bond of (*N)₃Si(NH₂), with a second HF as the proton's relay, on β-Si₃N₄(10-10) with 4.5 NH₂ and 4.5 NH per nm²", "sort": "cleavage of a back bond", "process": "chemical etching, by neutral molecules or atoms in a vacuum, with no ions, light or solvent", "equation": "(*N)₃Si(NH₂) + HF(g) + HF(g) → (*N)₂SiF(NH₂) + *NH + HF(g)", "notation": "A star marks an atom that is bound to the rest of the solid, a dot a dangling bond, and (g) one molecule or atom in the gas.", "surface": "β-Si₃N₄(10-10) with 4.5 NH₂ and 4.5 NH per nm².", "molecules": ["HF, hydrogen fluoride"], "series": [{"series": "A molecule breaks one of a surface atom's bonds (the etchant: HF; the surface: β-Si₃N₄(10-10) with 4.5 NH₂ and 4.5 NH per nm²; the site: 1; the bond: to *N (a back bond); the atom's end groups: (NH₂); the atom's bonds to the solid: 3)", "what_changes": "the proton's relay", "here": "HF"}, {"series": "A molecule breaks one of a surface atom's bonds (the etchant: HF; the proton's relay: HF; the surface: β-Si₃N₄(10-10) with 4.5 NH₂ and 4.5 NH per nm²; the site: 1; the bond: to *N (a back bond); the atom's bonds to the solid: 3)", "what_changes": "the atom's end groups", "here": "(NH₂)"}, {"series": "A molecule breaks one of a surface atom's bonds (the etchant: HF; the proton's relay: HF; the atom's end groups: (NH₂); the atom's bonds to the solid: 3; the kind of bond: one to the solid)", "what_changes": "the surface and its site, and where an atom has unlike bonds the one that breaks", "here": "β-Si₃N₄(10-10) with 4.5 NH₂ and 4.5 NH per nm²; site 1; (*N)₃Si(NH₂); bond to *N (a back bond)"}], "method": {"slab": "The slab was cut from the bulk crystal, with six planes of Si. Its lowest layers are held at the bulk's places, and their cut bonds are capped with H. Its top was annealed with the learned potential PET-MAD-S 1.6, and r²SCAN+rVV10 then chose among several forms. For this record DFT relaxed all but the 48 held atoms of the slab's 120 (Si₃₆N₅₄H₃₀), in a periodic cell of 11.56 by 11.56 Å at 98° (1.32 nm²) that is 25 Å high. The cell's sides and the held atoms' places were set beforehand, with our DFT code, another plane-wave PAW code.", "dft": "Plane-wave PAW DFT in VASP 6.6.1, with a cutoff of 500 eV, the Γ point alone, Gaussian smearing of 0.01 eV and a dipole correction. Each gas is one molecule in a box, at the same cutoff. The PAW datasets are VASP's F_GW_new, H_GW, N_GW_new and Si, whose projectors are applied in real space on slabs. Structures were converged on r²SCAN+rVV10's own forces, to 0.03 eV/Å unless a doubt says otherwise, by our optimiser, in which a learned potential only chooses the next point. Each energy is then a single point from a fresh start, with its total moment held at a whole number. Where a closed shell on a slab had orbitals that polarise easily, or a narrow gap, a start with opposed moments was tried too, and a triplet if that won, if the gap was narrow or, in r²SCAN+rVV10, if one atom had filled and empty levels close together. A molecule with a small gap was tried at other total moments. Other methods began from r²SCAN+rVV10's moments, and on a slab kept an open shell's total. The lowest state is given, and that search can miss a lower one. The values in HSE06-D3(BJ), rev-vdW-DF2 and RPBE are such single points on r²SCAN+rVV10's structures, and not those methods' own minima or saddles. RPBE has no dispersion term, so can put a state that dispersion binds, as it does a large adsorbed molecule, far too high. Short launches in RPBE start each run, seed its spins, and print the charges of r²SCAN+rVV10's orbitals, which they then hold still. Their energies and forces, of which VASP can warn, aren't used. HSE06's exact exchange is on VASP's coarser grid (PRECFOCK = Fast), which by an estimate puts about 1% of such cases off by 0.02 to 0.05 eV, or over 10% of a small value.", "search": "Paths were searched with the potential PET-MAD (PET-MAD-S 1.6, learned from r²SCAN without spin), with D3(BJ) added. From 3 choices of reacting atoms it relaxed 184 poses with the bonds half made, tried to climb from 16 of them to saddles, and drove the bonds from 16 other starts, and found 11 paths, repeats included. 4 of the lowest paths were then tried in DFT. The record gives one that runs downhill from the gas if there is one, and otherwise the lowest, preferring those without side reactions. Each saddle has a negative curvature in DFT, and was followed down on both sides. A lower path, or another reaction altogether, may exist. Any barrier between the gas and the path's start wasn't searched for in DFT. Beside those counts, a second search from 27 new starts, with another learned potential, offered DFT no further path. The lowest product was also sought by a second search, from new starts. Adsorbed forms were then sought again, by 350 relaxations on PET-MAD, this time also keeping those in which a proton passes to a base. Some began on the nearby NH₂ groups, which was only tried for hydrogen halides. DFT relaxed 3 of the new forms.", "clusters": "A value “on a cluster” is the slab's in HSE06-D3(BJ), plus the named method's less HSE06-D3(BJ)'s on H14F2N4Si3, which is cut from each structure around the reacting atoms, with H on its 10 cut bonds. A gas is its own cluster. Those runs are PySCF's, all-electron and scalar-relativistic (X2C), with density fitting and no counterpoise correction. The functionals are in x2c-TZVPPall with added diffuse functions, and the VV10 and rVV10 terms are evaluated on densities that were converged without them. CCSD(T) is on restricted Hartree–Fock orbitals in x2c-TZVPPall, with a frozen core, and without the empty natural orbitals that MP2 and HSE06 hardly fill. MP2 adds those orbitals and the step to x2c-QZVPPall with diffuse functions, without extrapolating. Whatever the cluster leaves out, such as most of a molecule's binding by dispersion, stays the hybrid's. As a test of the cut, the change from r²SCAN+rVV10 to HSE06-D3(BJ) in the reaction energy differs by 0.09 eV between cluster and slab, or 18% of that value. In six steps of deposition, ωB97M-V's values on a cluster lay a mean 0.07 eV (6%) from its values on the whole slab in our DFT code, mostly binding more, and 0.19 eV (25%) for one adsorption.", "zero_point_terms": "They are harmonic, from the vibrations of 13 atoms at and around the reacting bonds, with all the others held. DFT's are from central differences of 0.03 Å, which soften the turning of an X–H, so that a free H₂'s or HF's reads up to about 200i cm⁻¹. "}, "known_errors": ["Where 17 saddles from the same search were set against experiments, mostly for small molecules on silicon and metals, r²SCAN+rVV10's energy from the gas was off by 0.38 eV on average (70% of their mean size), and too low in 16. Against seven measured activation energies of eliminations from silanes, halodisilanes and germanes in the gas, r²SCAN+rVV10 with zero-point terms was off by 0.18 eV on average (8%), and missed our mark on the changes between like reactions (0.28 eV off, or about 100% of their mean size). On those molecules ωB97M-V (7%) and CCSD(T) (5%) met our marks. The highest step of one atom's removal didn't predict the measured activation energies of eight whole etches of Si and SiO₂, and missed our mark. Three of those, all by halogens or their atoms, had a stage for which no path to a stable product was found, and the other five were off by 0.8 eV on average (about 80%). These checks, and any counts of repeated searches, are from calculations in our DFT code, another code. The quickest 26 of 28 steps that were searched afresh in both codes had the same sort of outcome, though in one a search found only a part of the path. Their r²SCAN+rVV10 barriers and other energies differed by a mean 0.018 eV (under 2%), and by at most 0.05 eV but for two reaction energies (0.13 and 0.28 eV), whose searches probably found different products. The other 2 weren't compared.", "In a random 44 steps with a whole barrier, a harder search from another seed moved that by a mean 0.04 eV (3%), and lowered no highest saddle by over 0.05 eV, but in two it found only a barrier 0.3 or 0.5 eV (5 or 48%) higher. Of eight with a partial or stray path, it lowered one by 1.05 eV (75% of those barriers' mean). Of 11 with no barrier, it gave a saddle in one. ", "Energies are electronic ones, extrapolated to no smearing, with no zero-point, thermal or entropy terms and no spin–orbit coupling. They hold for this slab and coverage, and the slab's size wasn't varied for this case.", "A lower adsorbed form may still lie nearby. "], "doubts": ["Some of these results are doubtful; see the notes after them."], "reacting_bonds": {"mechanism_searched": "The reacting Si atom gains F, and the N atom from which it parts gains H. The proton goes by way of a second HF, which takes it and gives up one of its own.", "site_and_mechanism": "by a relay", "bonds_to_form": ["Si79–F121", "F123–H122", "N65–H124"], "bonds_to_break": ["F121–H122", "F123–H124", "Si79–N65"]}, "outcome": "One saddle was found on the path.", "values": [{"quantity": "barrier, for a later part of the step", "definition": "The energy of the saddle less that of the adsorbed complex. The path itself starts 0.90 eV above the latter, and no barrier between those two was calculated.", "eV": {"r²SCAN+rVV10": 2.02, "CCSD(T) on a cluster": 2.07, "HSE06-D3(BJ)": 2.12, "rev-vdW-DF2": 1.96, "RPBE": 1.98, "ωB97M-V on a cluster": 2.01}, "agreement": "The slab's 3 methods with dispersion span 0.16 eV, or 8% of r²SCAN+rVV10's value.", "zero_point_term_to_add_eV": {"r²SCAN+rVV10": -0.02}}, {"quantity": "saddle's energy from the gas, for a later part of the step", "definition": "The energy of the saddle less that of the reactants apart. It's negative where the saddle lies below the gas's level.", "eV": {"r²SCAN+rVV10": 0.04, "CCSD(T) on a cluster": 0.45, "HSE06-D3(BJ)": 0.28, "rev-vdW-DF2": 0.05, "RPBE": 0.72, "ωB97M-V on a cluster": 0.26}, "agreement": "The slab's 3 methods with dispersion agree on the sign, and span 0.24 eV. RPBE, without dispersion, has the same sign as r²SCAN+rVV10.", "zero_point_term_to_add_eV": {"r²SCAN+rVV10": 0.16}}, {"quantity": "reverse barrier, for a part of the step", "definition": "The energy of the saddle less that of the path's end.", "eV": {"r²SCAN+rVV10": 1.52, "CCSD(T) on a cluster": 1.65, "HSE06-D3(BJ)": 1.47, "rev-vdW-DF2": 1.36, "RPBE": 1.4, "ωB97M-V on a cluster": 1.55}, "agreement": "The slab's 3 methods with dispersion span 0.16 eV, or 11% of r²SCAN+rVV10's value.", "zero_point_term_to_add_eV": {"r²SCAN+rVV10": -0.01}}, {"quantity": "adsorption energy", "definition": "The energy of the adsorbed complex less that of the reactants apart. It's negative where the gas binds, and includes a proton's move to a base. Only places near the reacting sites were searched.", "eV": {"r²SCAN+rVV10": -1.98, "CCSD(T) on a cluster": -1.61, "HSE06-D3(BJ)": -1.84, "rev-vdW-DF2": -1.91, "RPBE": -1.26, "ωB97M-V on a cluster": -1.75}, "agreement": "The slab's 3 methods with dispersion agree on the sign, and span 0.14 eV, or 7% of r²SCAN+rVV10's value. RPBE, without dispersion, has the same sign as r²SCAN+rVV10.", "zero_point_term_to_add_eV": {"r²SCAN+rVV10": 0.18}}, {"quantity": "reaction energy", "definition": "The energy of the products apart less that of the reactants apart. It's negative where the step releases energy. The surface after was relaxed from this path's end, and may not be in its lowest form.", "eV": {"r²SCAN+rVV10": -0.52, "CCSD(T) on a cluster": -0.32, "HSE06-D3(BJ)": -0.31, "rev-vdW-DF2": -0.4, "RPBE": -0.1, "ωB97M-V on a cluster": -0.38}, "agreement": "The slab's 3 methods with dispersion agree on the sign, and span 0.21 eV, or 40% of r²SCAN+rVV10's value. RPBE, without dispersion, has the same sign as r²SCAN+rVV10.", "zero_point_term_to_add_eV": {"r²SCAN+rVV10": 0.11}}, {"quantity": "reaction energy to the lowest product found", "definition": "The same equation's energy, to the lowest product of a separate search over sites and conformers, which a learned potential proposed and DFT relaxed. No path to that product was calculated. This case's series take this value. Its route or site: by a relay. In it N65 is bonded to H124, Si59 and Si58; Si79 is bonded to F121, N103, N67 and N69; F121 is bonded to Si79; H124 is bonded to N65.", "eV": {"r²SCAN+rVV10": -0.85, "HSE06-D3(BJ)": -0.64, "rev-vdW-DF2": -0.77, "RPBE": -0.45}, "agreement": "The slab's 3 methods with dispersion agree on the sign, and span 0.21 eV, or 25% of r²SCAN+rVV10's value. RPBE, without dispersion, has the same sign as r²SCAN+rVV10."}, {"quantity": "reaction energy before anything leaves", "definition": "The energy of the path's end less that of the reactants apart.", "eV": {"r²SCAN+rVV10": -1.48, "CCSD(T) on a cluster": -1.2, "HSE06-D3(BJ)": -1.19, "rev-vdW-DF2": -1.31, "RPBE": -0.68, "ωB97M-V on a cluster": -1.3}, "agreement": "The slab's 3 methods with dispersion agree on the sign, and span 0.29 eV, or 20% of r²SCAN+rVV10's value. RPBE, without dispersion, has the same sign as r²SCAN+rVV10.", "zero_point_term_to_add_eV": {"r²SCAN+rVV10": 0.17}}, {"quantity": "desorption energy of what leaves", "definition": "The energy of the products apart less that of the path's end. It includes the surface's relaxation afterwards, and no barrier to it was searched for. In r²SCAN+rVV10 its surface after the step lies 0.33 eV above the lowest product found, so a better way to the gas may need up to that much less.", "eV": {"r²SCAN+rVV10": 0.96, "CCSD(T) on a cluster": 0.87, "HSE06-D3(BJ)": 0.87, "rev-vdW-DF2": 0.91, "RPBE": 0.58, "ωB97M-V on a cluster": 0.91}, "agreement": "The slab's 3 methods with dispersion agree on the sign, and span 0.09 eV, or 9% of r²SCAN+rVV10's value. RPBE, without dispersion, has the same sign as r²SCAN+rVV10.", "zero_point_term_to_add_eV": {"r²SCAN+rVV10": -0.07}}], "rate_constants": {"about": "log₁₀ of rates in s⁻¹ over one saddle at one site, by harmonic transition-state theory. Each takes its method's energies, and r²SCAN+rVV10's quantum vibrations of the atoms that the zero-point terms cover, with those under 50 cm⁻¹ raised to that. The spread is that of the methods with dispersion. It isn't the whole error, since tunnelling, other paths, anharmonic motion and the other atoms' entropy are left out. None is given where a barrier is too low for the theory, or from a molecule that the method binds by under 3kT. They haven't been checked against measurements, and aren't rates of growth or etching.", "tables": [{"of": "From the adsorbed complex over the saddle. The molecule can desorb instead, so this doesn't rank gases by how readily they react. That saddle is only a later part's, and an earlier one may lie higher.", "rates": [{"celsius": 25, "log10_per_second": {"r²SCAN+rVV10": -21.3, "CCSD(T) on a cluster": -22.1, "HSE06-D3(BJ)": -23.1, "rev-vdW-DF2": -20.3, "RPBE": -20.7, "ωB97M-V on a cluster": -21.0}, "spread_in_decades": 2.8}, {"celsius": 250, "log10_per_second": {"r²SCAN+rVV10": -6.5, "CCSD(T) on a cluster": -7.0, "HSE06-D3(BJ)": -7.5, "rev-vdW-DF2": -5.9, "RPBE": -6.1, "ωB97M-V on a cluster": -6.3}, "spread_in_decades": 1.6}, {"celsius": 600, "log10_per_second": {"r²SCAN+rVV10": 1.5, "CCSD(T) on a cluster": 1.2, "HSE06-D3(BJ)": 0.9, "rev-vdW-DF2": 1.8, "RPBE": 1.7, "ωB97M-V on a cluster": 1.6}, "spread_in_decades": 0.9}]}, {"of": "Backwards from the path's end over the saddle. The molecule can desorb instead, so this doesn't rank gases by how readily they react. That saddle is only a later part's, and an earlier one may lie higher.", "rates": [{"celsius": 25, "log10_per_second": {"r²SCAN+rVV10": -12.5, "CCSD(T) on a cluster": -14.7, "HSE06-D3(BJ)": -11.7, "rev-vdW-DF2": -9.9, "RPBE": -10.5, "ωB97M-V on a cluster": -13.1}, "spread_in_decades": 4.8}, {"celsius": 250, "log10_per_second": {"r²SCAN+rVV10": -1.4, "CCSD(T) on a cluster": -2.7, "HSE06-D3(BJ)": -0.9, "rev-vdW-DF2": 0.1, "RPBE": -0.3, "ωB97M-V on a cluster": -1.8}, "spread_in_decades": 2.8}, {"celsius": 600, "log10_per_second": {"r²SCAN+rVV10": 4.5, "CCSD(T) on a cluster": 3.7, "HSE06-D3(BJ)": 4.8, "rev-vdW-DF2": 5.4, "RPBE": 5.2, "ωB97M-V on a cluster": 4.3}, "spread_in_decades": 1.7}]}]}, "notes": ["In the adsorbed complex a proton is already shared or has passed to a base, and no other bond has changed. That is the lowest state found before the highest saddle."], "states": {"about": "All of these are r²SCAN+rVV10's, unless a key names another method. An atom's number is its place in the cell, and a bonded neighbour is any atom within about 1.3 times the sum of the covalent radii, which at a saddle can be a mere contact. Energies count from the surface before the step, with any arriving gas far away. An imaginary wavenumber is from DFT's curvature along a direction that the optimiser's model gave, so its size is roughly a lower limit. Stiff vibrations are the harmonic ones above 1300 cm⁻¹, of the atoms around the reacting bonds alone. A slab's gap and edges are those of the whole thin slab at its k-points, surface states and underside included, so they aren't the material's own. Where a molecule has no bound empty level, its LUMO is a state of its box. The dipole is the whole cell's, and is positive where its positive end is on top. Bader's charges are from VASP's smooth valence density, in basins that critic2 found, and in tests lay up to 0.23 e from those of our DFT code (about 6% of Si's, and 10% of H's). ", "in_order": [{"state": "the surface before the step", "is": "a minimum", "lengths_Å": {"Si79–N65": 1.73}, "stiff_vibrations_per_cm": [1589, 3428, 3531], "bonded_neighbours_Å": {"N65": "Si79 1.73, Si58 1.73, Si59 1.74", "Si79": "N103 1.73, N67 1.73, N65 1.73, N69 1.74"}, "bader_charges_e": {"N65": -2.32, "Si79": 3.09}, "gap_eV": {"r²SCAN+rVV10": 4.13, "HSE06-D3(BJ)": 4.67}, "band_edges_from_the_vacuum_eV": {"r²SCAN+rVV10": {"highest_filled": -4.84, "lowest_empty": -0.72}, "HSE06-D3(BJ)": {"highest_filled": -5.52, "lowest_empty": -0.85}}, "dipole_e_Å": 0.64}, {"state": "the first arriving gas", "is": "a molecule of HF", "lengths_Å": {"F121–H122": 0.92}, "stiff_vibrations_per_cm": [4055], "bonded_neighbours_Å": {"F121": "H122 0.92", "H122": "F121 0.92"}, "bader_charges_e": {"F121": -0.77, "H122": 0.77}, "homo_lumo_gap_eV": {"r²SCAN+rVV10": 9.72, "HSE06-D3(BJ)": 10.73}}, {"state": "the second arriving gas", "is": "a molecule of HF", "lengths_Å": {"F123–H124": 0.92}, "stiff_vibrations_per_cm": [4055], "bonded_neighbours_Å": {"F123": "H124 0.92", "H124": "F123 0.92"}, "bader_charges_e": {"F123": -0.77, "H124": 0.77}, "homo_lumo_gap_eV": {"r²SCAN+rVV10": 9.72, "HSE06-D3(BJ)": 10.73}}, {"state": "the adsorbed complex", "is": "a minimum off the path, the lowest that was found before the step's heavy atoms react, which may lie at another site", "energy_eV": -1.98, "lengths_Å": {"F123–H122": 1.29, "F121–H122": 1.04, "F123–H124": 1.51, "H124–N103": 1.07, "H124–Si79": 2.44}, "stiff_vibrations_per_cm": [1455, 1612, 1673, 2064, 2631, 2748, 3508], "bonded_neighbours_Å": {"Si79": "N65 1.70, N67 1.71, N69 1.71, N103 1.83", "N103": "H113 1.02, H115 1.06, H124 1.07, Si79 1.83", "F121": "H122 1.04", "H122": "F121 1.04", "F123": "none", "H124": "N103 1.07"}, "bader_charges_e": {"Si79": 3.09, "N103": -1.61, "F121": -0.83, "H122": 0.76, "F123": -0.81, "H124": 0.6, "sum over the atoms from the gas": -0.28}, "gap_eV": {"r²SCAN+rVV10": 4.1, "HSE06-D3(BJ)": 4.71}, "dipole_e_Å": 0.41, "other_bonds_since_the_reactants": "N103–H124 formed"}, {"state": "the path's start", "is": "a minimum", "energy_eV": -1.08, "lengths_Å": {"Si79–F121": 3.37, "F123–H122": 1.04, "N65–H124": 1.1, "F121–H122": 1.29, "F123–H124": 3.11, "Si79–N65": 1.86}}, {"state": "the saddle", "is": "a saddle", "energy_eV": 0.04, "lengths_Å": {"Si79–F121": 2.24, "F123–H122": 0.98, "N65–H124": 1.03, "F121–H122": 1.45, "F123–H124": 2.34, "Si79–N65": 2.01}, "angles_deg": {"H122–F121–Si79": 123, "N65–Si79–F121": 70, "F121–H122–F123": 166, "H124–F123–H122": 51, "F123–H124–N65": 153, "Si79–N65–H124": 95}, "stiff_vibrations_per_cm": [1580, 2906, 3241, 3475, 3564], "bonded_neighbours_Å": {"N65": "H124 1.03, Si58 1.82, Si59 1.84, Si79 2.01", "Si79": "N67 1.74, N69 1.74, N103 1.75, N65 2.01, F121 2.24", "F121": "Si79 2.24", "H122": "F123 0.98", "F123": "H122 0.98", "H124": "N65 1.03"}, "bader_charges_e": {"N65": -2.05, "Si79": 3.03, "F121": -0.83, "H122": 0.78, "F123": -0.84, "H124": 0.52}, "gap_eV": {"r²SCAN+rVV10": 4.12, "HSE06-D3(BJ)": 4.78}, "dipole_e_Å": 0.35}, {"state": "the path's end", "is": "a minimum", "energy_eV": -1.48, "lengths_Å": {"Si79–F121": 1.61, "F123–H122": 1.02, "N65–H124": 1.02, "F121–H122": 2.47, "F123–H124": 2.33, "Si79–N65": 2.97}, "stiff_vibrations_per_cm": [1553, 2246, 3403, 3489, 3594], "bonded_neighbours_Å": {"N65": "H124 1.02, Si59 1.72, Si58 1.72", "Si79": "F121 1.61, N103 1.73, N67 1.73, N69 1.74", "F121": "Si79 1.61", "H122": "F123 1.02", "F123": "H122 1.02", "H124": "N65 1.02"}, "bader_charges_e": {"N65": -2.01, "Si79": 3.12, "F121": -0.86, "H122": 0.71, "F123": -0.83, "H124": 0.48}, "gap_eV": {"r²SCAN+rVV10": 4.12, "HSE06-D3(BJ)": 4.72}, "dipole_e_Å": 0.53}, {"state": "the surface after the step", "is": "a minimum", "lengths_Å": {"Si79–F121": 1.61, "N65–H124": 1.02, "Si79–N65": 2.97}, "stiff_vibrations_per_cm": [1552, 3451, 3492, 3597], "bonded_neighbours_Å": {"N65": "H124 1.02, Si58 1.71, Si59 1.72", "Si79": "F121 1.61, N103 1.72, N67 1.74, N69 1.74", "F121": "Si79 1.61", "H124": "N65 1.02"}, "bader_charges_e": {"N65": -2.01, "Si79": 3.12, "F121": -0.86, "H124": 0.47}, "gap_eV": {"r²SCAN+rVV10": 4.14, "HSE06-D3(BJ)": 4.69}, "band_edges_from_the_vacuum_eV": {"r²SCAN+rVV10": {"highest_filled": -4.85, "lowest_empty": -0.7}, "HSE06-D3(BJ)": {"highest_filled": -5.52, "lowest_empty": -0.83}}, "dipole_e_Å": 0.64}, {"state": "the leaving gas", "is": "a molecule of HF", "lengths_Å": {"F123–H122": 0.92}, "stiff_vibrations_per_cm": [4058], "bonded_neighbours_Å": {"H122": "F123 0.92", "F123": "H122 0.92"}, "bader_charges_e": {"H122": 0.77, "F123": -0.77}, "homo_lumo_gap_eV": {"r²SCAN+rVV10": 9.72, "HSE06-D3(BJ)": 10.73}}]}, "structures": {"about": "Positions in Å of the reacting groups and the atoms that hold them, with the vacuum along +z. The minima and saddles are r²SCAN+rVV10's. The slab is periodic in its plane, so two bonded atoms may be printed a cell apart.", "the path's start": "Si58 -1.45 8.34 11.71; Si59 0.81 6.38 11.67; N65 0.21 7.96 12.39; N67 2.95 8.83 12.33; N69 0.74 10.73 12.29; Si79 1.40 9.29 12.92; N103 1.48 9.35 14.62; F121 -0.02 6.77 14.66; H122 -1.18 6.27 14.90; F123 -2.13 5.87 14.95; H124 -0.02 7.52 13.38", "the saddle": "Si58 -1.45 8.37 11.67; Si59 0.84 6.42 11.67; N65 0.21 8.01 12.34; N67 2.93 8.80 12.31; N69 0.73 10.72 12.26; Si79 1.48 9.38 13.08; N103 2.17 10.17 14.48; F121 0.87 7.93 14.68; H122 -0.51 7.73 15.08; F123 -1.46 7.51 15.13; H124 -0.06 7.63 13.26", "the path's end": "Si58 -1.41 8.34 11.66; Si59 0.80 6.44 11.66; N65 0.18 7.95 12.17; N67 3.06 8.97 12.50; N69 0.89 10.86 12.52; Si79 1.98 9.91 13.48; N103 2.79 10.93 14.61; F121 1.18 8.97 14.51; H122 -1.27 9.28 14.76; F123 -1.52 8.29 14.82; H124 0.12 7.92 13.20"}, "notes_on_the_results": {"doubts": ["The path's start lies 0.90 eV above the adsorbed complex. No path up to it was converged, so a higher saddle may lie there.", "At the path's start F121–H122 and F123–H124 parted already. No saddle was located for that, and one may lie higher.", "Another proposed path, which might be lower, came to nothing in DFT. It reacted in another way first."]}, "run_times": ["search for the lowest product with the learned potential PET-MAD and D3(BJ), 2 runs (122 to 124 atoms): 400 to 781 s each on 16 vCPUs (AMD EPYC, Intel Xeon).", "search for the step's paths with the learned potential PET-MAD and D3(BJ) (124 atoms): 7,200 s on 16 vCPUs (AMD EPYC).", "starts for a second search with the learned potential PET-MAD and D3(BJ) (124 atoms): 557 s on 8 vCPUs (AMD EPYC).", "searches for saddles and their ends with a learned potential, and not DFT (124 atoms): 323 s on one shared H100.", "first guesses at the step's saddles with the learned potential PET-MAD and D3(BJ) (122 atoms): 367 s on 16 vCPUs (AMD EPYC).", "relaxations with a learned potential, and not DFT (122 atoms): 41 s on one shared H100.", "checks of the proposed structures with the learned potential PET-MAD and D3(BJ) (122 atoms): 28 s on 8 vCPUs (Intel Xeon).", "search for adsorbed complexes with the learned potential PET-MAD and D3(BJ), 3 runs (124 atoms): 640 to 900 s each on 16 vCPUs (AMD EPYC, Intel Xeon).", "single points of a molecule or a capped cluster in HSE06-D3(BJ), ωB97M-V, r²SCAN+rVV10, in a triple-zeta basis, in PySCF, 7 runs (2 to 23 atoms): 6 to 176 s each on 8 vCPUs (AMD EPYC, Intel Xeon).", "CCSD(T) of a molecule or a capped cluster in a triple-zeta basis, with MP2 in a quadruple-zeta one, in PySCF, 5 runs (19 to 23 atoms): 315 to 1,470 s each on 16 vCPUs (AMD EPYC, Intel Xeon).", "CCSD(T) of a molecule or a capped cluster in a triple-zeta basis, with MP2 in a quadruple-zeta one, in PySCF, 2 runs (2 atoms): 6 to 10 s each on 8 vCPUs (AMD EPYC, Intel Xeon)."]}